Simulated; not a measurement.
{"series": "Au on W's site in different crystals", "what_changes": "the host, in order of its band gap", "about": "These values are gathered from the members' own records, and the series may have further members that aren't given here. A pair of members is compared in the methods that have both. The methods disagree on it if two put it in opposite orders, each by more than any stated margin, and it's otherwise too close to tell if one is within that margin. Signs are counted likewise. A percentage is null where the mean size is within the margin. Agreement between methods doesn't show that they're right.", "quantities": [{"quantity": "the donor level, at which it stops being positive, in eV below the conduction-band bottom", "methods_and_checks": ["Each member is one guest atom in a supercell at one k-point, corrected for the cell's size, and usually by a larger cell in r²SCAN, which in narrow gaps has four. With VASP its structures were searched for in PBEsol and relaxed in r²SCAN, with rVV10 where that is named. The hybrids HSE06 and DD-RSH-CAM, in our DFT code, start mainly from those and from each other's, and r²SCAN's levels are set against HSE06's band edges, so the three aren't independent. Spin–orbit coupling is left out. Where an element has several sites, members may be on different ones. A value that isn't settled is left out, and the members' own records have further doubts. On 104 measured levels r²SCAN was 14% of the gap off on average, which passed our mark. It missed on 3d metals on a site and in Ge. On 105 measured levels HSE06 was 13% of the gap off on average, which passed our mark. It missed on 3d metals on a site, on interstitials and in Ge. On 98 measured levels DD-RSH-CAM was 16% of the gap off on average, which passed our mark. It missed on 3d metals on a site, on interstitials, in Ge, on single acceptors, on interstitial hydrogen and on 3d metals. The tests of the method as it's run here weren't blind: the calculation, and our rules for which values count, were refined after results on those cases had been seen, though nothing was fitted to them. In earlier blind tests against measurement, all three passed our mark on hydrogen and missed it on single donors, and r²SCAN passed it on 3d metals and missed it on single acceptors. A level in the gap is never negative, so the tally of signs says nothing here."], "members": [{"member": "WSe2 (P6_3/mmc)", "r²SCAN+rVV10": 1.16, "HSE06": 1.22, "DD-RSH-CAM": 1.19}, {"member": "WS2 (P6_3/mmc)", "r²SCAN+rVV10": 1.26, "HSE06": 1.35, "DD-RSH-CAM": 1.27}, {"member": "WO3 (P2_1/c)", "note": "None is counted, though there may be one, in r²SCAN. It isn't settled in HSE06 and DD-RSH-CAM."}], "agreement": {"margin": 0.05, "all methods": {"on_each_member's_sign": {"agree": 2, "disagree": 0}, "on_each_pair's_order": {"agree": 1, "disagree": 0}}, "HSE06 against r²SCAN+rVV10": {"on_each_member's_sign": {"agree": 2, "disagree": 0}, "on_each_pair's_order": {"agree": 1, "disagree": 0}, "mean_difference": 0.075, "mean_absolute_difference_as_percent_of_the_mean_size": 6.2, "mean_absolute_difference_in_changes_between_members_as_percent_of_their_mean_size": 30.0}, "DD-RSH-CAM against r²SCAN+rVV10": {"on_each_member's_sign": {"agree": 2, "disagree": 0}, "on_each_pair's_order": {"agree": 1, "disagree": 0}, "mean_difference": 0.02, "mean_absolute_difference_as_percent_of_the_mean_size": 1.7, "mean_absolute_difference_in_changes_between_members_as_percent_of_their_mean_size": 20.0}}}, {"quantity": "the acceptor level, at which it turns negative, in eV above the valence-band top", "methods_and_checks": ["Each member is one guest atom in a supercell at one k-point, corrected for the cell's size, and usually by a larger cell in r²SCAN, which in narrow gaps has four. With VASP its structures were searched for in PBEsol and relaxed in r²SCAN, with rVV10 where that is named. The hybrids HSE06 and DD-RSH-CAM, in our DFT code, start mainly from those and from each other's, and r²SCAN's levels are set against HSE06's band edges, so the three aren't independent. Spin–orbit coupling is left out. Where an element has several sites, members may be on different ones. A value that isn't settled is left out, and the members' own records have further doubts. On 104 measured levels r²SCAN was 14% of the gap off on average, which passed our mark. It missed on 3d metals on a site and in Ge. On 105 measured levels HSE06 was 13% of the gap off on average, which passed our mark. It missed on 3d metals on a site, on interstitials and in Ge. On 98 measured levels DD-RSH-CAM was 16% of the gap off on average, which passed our mark. It missed on 3d metals on a site, on interstitials, in Ge, on single acceptors, on interstitial hydrogen and on 3d metals. The tests of the method as it's run here weren't blind: the calculation, and our rules for which values count, were refined after results on those cases had been seen, though nothing was fitted to them. In earlier blind tests against measurement, all three passed our mark on hydrogen and missed it on single donors, and r²SCAN passed it on 3d metals and missed it on single acceptors. A level in the gap is never negative, so the tally of signs says nothing here."], "members": [{"member": "WSe2 (P6_3/mmc)", "r²SCAN+rVV10": 0.85, "HSE06": 0.8, "DD-RSH-CAM": 0.82}, {"member": "WS2 (P6_3/mmc)", "r²SCAN+rVV10": 0.59, "HSE06": 0.42, "DD-RSH-CAM": 0.41}, {"member": "WO3 (P2_1/c)", "note": "It is (0/−3) in HSE06 and DD-RSH-CAM.", "r²SCAN": 1.43, "HSE06": 1.82, "DD-RSH-CAM": 2.41}], "agreement": {"margin": 0.05, "all methods": {"on_each_member's_sign": {"agree": 3, "disagree": 0}, "on_each_pair's_order": {"agree": 3, "disagree": 0}}, "DD-RSH-CAM against HSE06": {"on_each_member's_sign": {"agree": 3, "disagree": 0}, "on_each_pair's_order": {"agree": 3, "disagree": 0}, "mean_difference": 0.2, "mean_absolute_difference_as_percent_of_the_mean_size": 20.4, "mean_absolute_difference_in_changes_between_members_as_percent_of_their_mean_size": 42.9}, "r²SCAN+rVV10 against HSE06": {"on_each_member's_sign": {"agree": 2, "disagree": 0}, "on_each_pair's_order": {"agree": 1, "disagree": 0}, "mean_difference": 0.11, "mean_absolute_difference_as_percent_of_the_mean_size": 18.0, "mean_absolute_difference_in_changes_between_members_as_percent_of_their_mean_size": 31.6}}}, {"quantity": "formation energy from the elements at 0 K, with the Fermi level in mid-gap, in eV", "methods_and_checks": ["The guest comes from its element at 0 K, and any atom that it replaces returns to its own, so no compound limits their chemical potentials. The Fermi level is in the middle of HSE06's gap, and each method has its own lowest charge there. The elements have r²SCAN's structures and magnetic orders in each method, but for weak moments and moves worth under 0.05 eV, and any change that r²SCAN found in a larger supercell is added in each. Unless it's noted otherwise, the r²SCAN and rev-vdW-DF2 values are VASP's, shifted by our DFT code's difference from it on single points in r²SCAN. The HSE06 value comes from the same code and supercells as its levels, with no dispersion forces. The rev-vdW-DF2 value comes from single points in VASP on r²SCAN's structures and spins, at each charge within 0.5 eV of the lowest in r²SCAN. HSE06's and rev-vdW-DF2's formation energies haven't been checked against measurements."], "members": [{"member": "WSe2 (P6_3/mmc)", "note": "HSE06's value rests on elemental W, and a hybrid is poorly suited to a metal with partly filled d bands.", "r²SCAN+rVV10": 5.43, "HSE06": 5.77, "rev-vdW-DF2": 5.16}, {"member": "WS2 (P6_3/mmc)", "note": "HSE06's value rests on elemental W, and a hybrid is poorly suited to a metal with partly filled d bands.", "r²SCAN+rVV10": 6.82, "HSE06": 7.09, "rev-vdW-DF2": 6.49}, {"member": "WO3 (P2_1/c)", "note": "The shift of VASP's values is 0.23 eV upwards.", "r²SCAN": 12.3, "rev-vdW-DF2": 11.66}], "agreement": {"margin": 0.1, "all methods": {"on_each_member's_sign": {"agree": 3, "disagree": 0}, "on_each_pair's_order": {"agree": 1, "disagree": 0}}, "r²SCAN+rVV10 against rev-vdW-DF2": {"on_each_member's_sign": {"agree": 2, "disagree": 0}, "on_each_pair's_order": {"agree": 1, "disagree": 0}, "mean_difference": 0.3, "mean_absolute_difference_as_percent_of_the_mean_size": 5.2, "mean_absolute_difference_in_changes_between_members_as_percent_of_their_mean_size": 4.5}, "HSE06 against rev-vdW-DF2": {"on_each_member's_sign": {"agree": 2, "disagree": 0}, "on_each_pair's_order": {"agree": 1, "disagree": 0}, "mean_difference": 0.605, "mean_absolute_difference_as_percent_of_the_mean_size": 10.4, "mean_absolute_difference_in_changes_between_members_as_percent_of_their_mean_size": 0.8}}}]}